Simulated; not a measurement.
{"formula": "CaCoB14", "space_group": "Imma", "property": "magnetic ground state among collinear orders", "method": {"name": "r²SCAN", "program": "dft", "known_error": "On insulators without a U in our tests, it told rightly whether a magnet has a net moment or is an antiferromagnet in 124 of 135, missed measured ordered moments by 0.4 μB on average, and gave an order to 9 of 22 that really have none. Its competing phases and elements may have used any of our builds. Put on one zero, their energies agreed within 0.13 meV per atom in nine of ten, but about one magnetic run in fifty ended in another state."}, "notes": ["The moments are spins alone, and a site's is that within a sphere whose radius is about 0.4 of its atom's shortest bond.", "r²SCAN puts the magnetic metals Cr, Fe and Co too low in energy beside many of their compounds, so one that has been made can seem unstable, most of all where that element is among its competing phases."], "caution": "Some of these results are doubtful; see the notes after them.", "values": {"magnetic_order": "antiferromagnetic", "kind_of_order_is_decided_in_this_method": true, "net_moment_μB_per_formula_unit": 0.0, "site_moments_μB": {"Co": [1.92, -1.92]}, "list_of_orders": [{"order": "the ground state's order (spins opposed in all of the Co–Co pairs at 2.92 Å and none at 6.69 Å)", "energy_meV_per_magnetic_atom": -95}, {"order": "spins opposed in all of the Co–Co pairs at 2.92 Å and half at 6.69 Å", "energy_meV_per_magnetic_atom": -78}, {"order": "spins opposed in all of the Co–Co pairs at 2.92 Å and all at 6.69 Å", "energy_meV_per_magnetic_atom": -57}, {"order": "spins opposed in half of the Co–Co pairs at 2.92 Å and half at 6.69 Å", "energy_meV_per_magnetic_atom": -13.4}, {"order": "parallel spins", "energy_meV_per_magnetic_atom": 0}]}, "structure": {"cell": {"a": 5.864, "b": 10.468, "c": 8.271}, "sites": [["Ca", "4e", 0, 0.25, 0.6406], ["Co", "4c", 0.25, 0.25, 0.25], ["B", "8h", 0, 0.0888, 0.1675], ["B", "8h", 0, 0.142, 0.3711], ["B", "8h", 0, 0.1659, 0.9665], ["B", "16j", 0.1599, 0.0581, 0.8387], ["B", "16j", 0.249, 0.08, 0.0456]], "relaxed_in": "r²SCAN", "starting_structure": "a calculated one from the Alexandria database"}, "ground_state": {"method": "r²SCAN", "program": "dft", "energy_above_hull_meV_per_atom": 76}, "notes_on_the_results": {"notes": ["By their coarse meshes of k-points, the list's energies can be several meV off.", "Spins are opposed in all of the Co–Co pairs at 2.93 Å. The spins form alternating (100) layers, 2.9 Å apart.", "This is the lowest state found from eight collinear starts. The list's distances and energies, per Co, are from rougher runs with fewer k-points, on the structure relaxed from parallel spins. With the two compared states relaxed and with the full k-points, this state lies 107 meV per Co below parallel spins. The list leaves out further states, from +18.2 up.", "Calculated moments can open a gap as narrow as this crystal's in one that is really a metal, as r²SCAN's do in TaSe₂, though a real gap may also be wider."]}}